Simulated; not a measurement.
{"formula": "InGa3O6", "space_group": "P-1", "property": "orbital make-up of the electronic states", "method": {"name": "r²SCAN, with Löwdin's projections of the states", "program": "our DFT code", "known_error": "In our tests on 61 crystals, our DFT code and VASP agreed within 0.05 eV on a centre and 1 point on a share nine times in ten, but another choice of orbitals often changes a share by 10 to 60% of itself, and typically moves a centre by 0.1 eV, or by 0.3 for an early metal's d and 0.7 for a metal's p."}, "notes": ["Our DFT code projects the states on free atoms' orbitals, made orthogonal by Löwdin's method, and our own script averages over energy, so counts and shares are approximate.", "A shell's centre is the mean energy of the middle 80% of its filled states, over all its element's atoms, and its marks are the means around their 10% and 90% points. Its count includes its share of the bonds, so a formally empty shell has one too.", "What a shell has below the lowest energy that is counted, as in the 2s bands of N, O and F, is left out, so its count can be short.", "Energies are from the valence-band top, and states are counted down to −12 eV, or −17 for In 5s and Ga 4s. A shell may have gaps between its marks, so its centre is a mean and needn't be a level. Weight in a distant band can pull a mark far out, and the centre too.", "The shares of the highest filled and the lowest empty state are means over any states that are degenerate with them. Those within 0.3 eV can differ, since a flatter band nearby can outweigh that state.", "The rest of the states lies in shells that aren't named, such as most elements' outer s, or in no orbital, as between the atoms.", "These states are calculated without spin–orbit coupling, which would split In 5p.", "The remaining notes are on the crystal's structure and ground state.", "The gap in r²SCAN is typically 20 to 30% too narrow, by our tests."], "structure": {"cell": {"a": 6.289, "b": 6.498, "c": 6.677, "alpha": 72, "beta": 61.95, "gamma": 75.79}, "sites": [["In", "2i", 0.0768, 0.3118, 0.195], ["Ga", "2i", 0.1081, 0.1729, 0.7089], ["Ga", "2i", 0.4052, 0.8117, 0.2941], ["Ga", "2i", 0.4222, 0.6883, 0.8169], ["O", "2i", 0.0628, 0.6664, 0.0614], ["O", "2i", 0.1295, 0.9665, 0.2635], ["O", "2i", 0.2392, 0.3233, 0.4042], ["O", "2i", 0.3013, 0.6778, 0.6035], ["O", "2i", 0.3683, 0.0101, 0.7688], ["O", "2i", 0.4555, 0.3527, 0.9321]], "relaxed_in": "r²SCAN", "starting_structure": "an ordered model of a disordered alloy, made by putting other elements into a structure from the Materials Project or the Crystallography Open Database and relaxing it with the learned potential PET-OMat"}, "values": {"filled_shells": {"In 5s": {"electrons_per_atom": 0.5, "centre_eV": -4.69, "lower_mark_eV": -5.8, "upper_mark_eV": -2.9}, "In 5p": {"electrons_per_atom": 0.7, "centre_eV": -2.94, "lower_mark_eV": -4.9, "upper_mark_eV": -1.3}, "Ga 4s": {"electrons_per_atom": 0.5, "centre_eV": -5.5, "lower_mark_eV": -7.0, "upper_mark_eV": -3.4}, "Ga 4p": {"electrons_per_atom": 0.8, "centre_eV": -3.29, "lower_mark_eV": -5.3, "upper_mark_eV": -1.6}, "O 2p": {"electrons_per_atom": 4.9, "centre_eV": -2.21, "lower_mark_eV": -5.2, "upper_mark_eV": -0.4}}, "shares_within_0.3_eV_of_the_valence_band_top_percent": {"O 2p": 97, "the rest": 2}, "shares_within_0.3_eV_of_the_conduction_band_bottom_percent": {"Ga 4s": 42, "In 5s": 19, "O 2p": 6, "Ga 4p": 3, "In 5p": 1, "the rest": 30}, "shares_of_the_highest_filled_state_percent": {"O 2p": 98, "the rest": 2}, "shares_of_the_lowest_empty_state_percent": {"Ga 4s": 47, "In 5s": 20, "O 2p": 1, "Ga 4p": 1, "the rest": 31}}, "ground_state": {"method": "r²SCAN", "program": "our DFT code", "energy_above_hull_meV_per_atom": 12, "magnetic_order": "none"}, "run_times": {"this_property": ["Our DFT code, r²SCAN single point with density of states (20 atoms, 100 k-points, 900-point k-mesh for the density of states): 45 s on 16 vCPUs (AMD EPYC)."]}}